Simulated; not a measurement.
{"formula": "CsK2OI", "space_group": "P4/mmm", "property": "band gap", "method": {"name": "HSE06, without phonons or spin–orbit coupling, but for the values that name the coupling", "program": "dft", "known_error": "In our tests on 150 semiconductors to which it gave 1 to 4 eV, HSE06 missed the measured gap by 0.3 eV on average, and was up to about 1 eV too narrow in ionic ones."}, "notes": ["The change that spin–orbit coupling makes to the gap is from HSE06 made self-consistent with it."], "structure": {"cell": {"a": 5.35, "c": 5.738}, "sites": [["Cs", "1a", 0, 0, 0], ["K", "2e", 0, 0.5, 0.5], ["O", "1b", 0, 0, 0.5], ["I", "1c", 0.5, 0.5, 0]], "relaxed_in": "r²SCAN+rVV10", "starting_structure": "a calculated one from the Alexandria database"}, "values": {"band_gap_eV": 1.67, "gap_type": "direct", "valence_top_at": "Γ", "conduction_bottom_at": "Γ", "least_direct_gap_eV": 1.67, "band_gap_with_spin_orbit_eV": 1.67, "least_direct_gap_with_spin_orbit_eV": 1.67}, "ground_state": {"method": "r²SCAN+rVV10", "program": "dft", "energy_above_hull_meV_per_atom": 55, "band_gap_eV": 0.84, "band_gap_with_spin_orbit_eV": 0.85, "magnetic_order": "none"}, "run_times": {"this_property": ["HSE06 single point with band energies (5 atoms, 5×5×5 k-mesh, bands at 2 k-points): 15 s on 16 vCPUs (Intel Xeon).", "HSE06 single point (5 atoms, 3×3×3 k-mesh): 9 s on 16 vCPUs (Intel Xeon).", "HSE06+SOC single point (5 atoms, 3×3×3 k-mesh): 25 s on 16 vCPUs (Intel Xeon).", "Together these used 13 vCPU-minutes."]}}